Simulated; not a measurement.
{"formula": "Ca3Zn2", "space_group": "Immm", "property": "Bader charges", "method": {"name": "r²SCAN, with Bader's analysis of the density", "program": "our DFT code", "known_error": "In our tests on over 100 crystals, our DFT code's and VASP's mean charges of an element differed by 0.01 e in the median, and by about 0.3 e at most, in perchlorates, where our DFT code's match a calculation with all the electrons."}, "notes": ["Sites are numbered by element in the order of the structure's list, and are given only where an element's atoms differ by 0.05 e or more.", "A Bader charge is not an oxidation state: in a salt it's usually smaller, and in an alloy it also counts how the atoms share the space.", "Our own script averages the atoms' charges, and gives any maximum of the density on a bond between two like atoms of a non-metal or metalloid to those atoms.", "Electrons between the atoms, as in an electride, count as an atom's unless the density has a maximum there."], "caution": "The crystal's structure or ground state is in some doubt; see the notes after the results.", "values": {"mean_charges_e": {"Ca": 1.22, "Zn": -1.83}, "charges_of_unlike_sites_e": {"Ca1": 1.15, "Ca2": 1.26}, "mean_basin_volumes_Å3": {"Ca": 18.1, "Zn": 43.2}}, "structure": {"cell": {"a": 4.937, "b": 6.577, "c": 8.671}, "sites": [["Ca", "2a", 0, 0, 0], ["Ca", "4j", 0.5, 0, 0.2945], ["Zn", "4h", 0, 0.1893, 0.5]], "relaxed_in": "r²SCAN", "starting_structure": "a calculated one from the Alexandria database"}, "ground_state": {"method": "r²SCAN", "program": "our DFT code", "energy_above_hull_meV_per_atom": 26, "magnetic_order": "none"}, "notes_on_the_results": {"notes": ["The remaining notes are on the crystal's structure and ground state.", "Another structure of this formula, one built by analogy with a form of Ca₃Hg₂, in space group P4/mbm, lies 21 meV per atom below the crystal."]}, "run_times": {"this_property": ["Our DFT code, r²SCAN single point with Bader charges (5 atoms, 600 k-points): 19 s on 4 vCPUs (Intel Xeon)."]}}